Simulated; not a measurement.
{"formula": "Hf2ZrTaFe8", "space_group": "P3m1", "property": "magnetic ground state among collinear orders", "method": {"name": "r²SCAN", "program": "dft", "known_error": "On metals of V to Ni other than oxides and halides in our tests, it told rightly whether a magnet has a net moment or is an antiferromagnet in 82 of 96, made strong magnets' net moments 14% too large on average, and gave moments to 13 of 22 that have no magnetic order. Its competing phases and elements may have used any of our builds. Put on one zero, their energies agreed within 0.13 meV per atom in nine of ten, but about one magnetic run in fifty ended in another state."}, "notes": ["The moments are spins alone, and a site's is that within a sphere whose radius is about 0.4 of its atom's shortest bond.", "A label such as Hf1 counts that element's sites, in the structure's order.", "The values with spin–orbit coupling rest on a further run, with no atom moved and the spins started along c. All the others leave it out.", "The polarisation is averaged over about 0.1 eV.", "Moments that are too large can reverse the polarisation's sign, as they do in iron.", "r²SCAN puts the magnetic metals Cr, Fe and Co too low in energy beside many of their compounds, so one that has been made can seem unstable, most of all where that element is among its competing phases.", "In our tests r²SCAN made most magnetic metals' net moments too large, a few by over half. A weak moment can be several times too large, and even a large one may not be real.", "The magnetic orders were compared without spin–orbit coupling, which is strong on Ta, and can change which is lowest."], "caution": "Some of these results are doubtful; see the notes after them.", "structure": {"cell": {"a": 4.963, "c": 8.095}, "sites": [["Hf", "1a", 0, 0, 0], ["Hf", "1b", "1/3", "2/3", 0.1251], ["Zr", "1a", 0, 0, 0.6195], ["Ta", "1b", "1/3", "2/3", 0.4994], ["Fe", "1c", "2/3", "1/3", 0.0601], ["Fe", "1c", "2/3", "1/3", 0.5596], ["Fe", "3d", 0.4987, 0.5013, 0.809], ["Fe", "3d", 0.8343, 0.1657, 0.3116]], "relaxed_in": "r²SCAN", "starting_structure": "a calculated one, made by putting other elements into a structure from the Materials Project or the Crystallography Open Database and relaxing it with the learned potential PET-OMat"}, "values": {"magnetic_order": "ferrimagnetic", "kind_of_order_is_decided_in_this_method": true, "net_moment_μB_per_formula_unit": 15.27, "magnetisation_T": 1.03, "site_moments_μB": {"Hf1": -0.57, "Hf2": -0.53, "Zr": -0.56, "Ta": -0.7, "Fe1": 2.58, "Fe2": 2.6, "Fe3": 2.5, "Fe4": 2.5}, "spin_polarisation_at_fermi_level_percent": 16, "with_spin_orbit": {"sizes_of_spin_moments_μB": {"Hf": 0.55, "Zr": 0.56, "Ta": 0.7, "Fe": 2.52}, "net_spin_moment_μB_per_formula_unit": 15.21}, "without_it_on_the_same_k_points": {"sizes_of_spin_moments_μB": {"Hf": 0.55, "Zr": 0.56, "Ta": 0.71, "Fe": 2.52}, "net_spin_moment_μB_per_formula_unit": 15.2}, "list_of_orders": [{"order": "parallel spins on Fe1, Fe2, Fe3 and Fe4 with Hf1, Hf2, Zr and Ta opposed", "energy_meV_per_magnetic_atom": 0}, {"order": "spins opposed in all of the Fe2–Fe4 pairs at 2.47 Å, none of the Fe2–Fe3 pairs at 2.48 Å, none of the Fe1–Fe3 pairs at 2.49 Å and none of the Fe1–Fe4 pairs at 2.49 Å", "energy_meV_per_magnetic_atom": 46}, {"order": "spins opposed in none of the Fe2–Fe4 pairs at 2.47 Å, all of the Fe2–Fe3 pairs at 2.48 Å, none of the Fe1–Fe3 pairs at 2.49 Å and none of the Fe1–Fe4 pairs at 2.49 Å", "energy_meV_per_magnetic_atom": 51}]}, "ground_state": {"method": "r²SCAN", "program": "dft", "energy_above_hull_meV_per_atom": 19}, "notes_on_the_results": {"notes": ["By their coarse meshes of k-points, the list's energies can be several meV off.", "This is the lowest state found from 22 collinear starts. The list's distances and energies, per Fe, are from rougher runs with fewer k-points, on the structure relaxed from parallel spins. With the two compared states relaxed and with the full k-points, the best other state whose large spins aren't parallel lies 43 meV per Fe higher. The list leaves out further states, from +73 up."]}}